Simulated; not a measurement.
{"formula": "Ca6GaN5", "space_group": "P6_3/mcm", "property": "point defect", "of": {"defect": "Ca vacancy"}, "method": {"name": "r²SCAN supercell at one k-point, searched from several starting structures in PBEsol, corrected for its size, and set against HSE06's band edges", "program": "VASP 6.6.1, with our DFT code for the band edges and the permittivity, our DFT code for the search for higher spins, and pydefect 0.10.1 for the correction"}, "notes": ["Charges from +4 to −2 were calculated, in a supercell of 72 atoms whose images lie 10.9 Å apart. There, at one mean-value k-point, away from Γ, VASP relaxed 26 defect structures with PBEsol, and then, with r²SCAN, the best at each charge that the defect held. A relaxation stops, often at its first step in the second functional, once it is predicted to gain under 4 meV more in the first or 8 meV in the second, and that gain is counted. One that runs out of steps may have up to 50 meV left. The size correction (after Kumagai and Oba) uses a static permittivity of 13.4 to 14.7 by axis.", "At a charge of 0 or above, the vacancy's holes can bond the anions around it in many ways. So further starting structures brought those anions together, or moved one towards the empty site. The most promising new structures, if any, were also relaxed in r²SCAN, and count where it finds them clearly lower. A still lower one isn't ruled out.", "N₂ is taken as no richer than at 1000 K and 1 bar, and all else is at 0 K."], "caution": "Some of these results are doubtful; see the notes after them.", "structure": {"cell": {"a": 6.287, "c": 12.131}, "sites": [["Ca", "12k", 0.4099, 0, 0.1228], ["Ga", "2a", 0, 0, 0.25], ["N", "4d", "1/3", "2/3", 0], ["N", "6g", 0.7036, 0, 0.25]], "relaxed_in": "r²SCAN", "starting_structure": "a calculated one from the Materials Project"}, "values": {"host_band_gap_eV": 1.63, "stable_charges": null, "transition_levels": [{"charges": "+4/+3", "above_valence_band_eV": null, "below_conduction_band_eV": null}, {"charges": "+3/+2", "above_valence_band_eV": null, "below_conduction_band_eV": null}, {"charges": "+2/-2", "above_valence_band_eV": 1.17, "below_conduction_band_eV": 0.46}], "formation_energy_with_fermi_level_at_valence_band_top_eV": {"+4": null, "+3": 0.68, "+2": 1.28, "+1": 2.77, "0": 3.71, "-1": 4.86, "-2": 5.97}, "formation_energy_with_fermi_level_in_mid_gap_eV": 2.91, "growth_for_these_energies": {"favours_the_defect": "most", "chemical_potentials_from_elements_at_0_K_eV": {"Ca": -0.96}, "in_equilibrium_with": ["N₂ gas at 1000 K and 1 bar", "solid Ca₃GaN₃ from the Materials Project"]}, "opposite_growth": {"chemical_potentials_from_elements_at_0_K_eV": {"Ca": -0.6}, "in_equilibrium_with": ["solid Ca₂N from the Materials Project", "solid Ca₅Ga₂N₄ from the Materials Project"], "adds_to_formation_energy_eV": 0.37}, "unpaired_electrons": {"+4": null, "+3": 1, "+2": 0, "-2": 0}, "capture_of_a_carrier": {"charge_before": 3, "captures": "electron", "zero_phonon_line_eV": 1.03, "relaxation_energy_eV": 0.55, "mean_phonon_energy_meV": 49, "huang_rhys_factor": 11.2, "classical_barrier_to_nonradiative_capture_eV": 0.1, "emission_peak_if_radiative_eV": 0.47, "emission_width_at_300_K_eV": 0.45}}, "ground_state": {"method": "r²SCAN", "program": "our DFT code", "energy_above_hull_meV_per_atom": 0, "magnetic_order": "none"}, "notes_on_the_results": {"notes": ["Aligned by the mean electrostatic potential, HSE06's valence-band top lies 0.47 eV below r²SCAN's, and its conduction-band bottom 0.10 eV above r²SCAN's, whose gap is 1.06 eV with the supercell's settings. Unless it is said below, a deep level stays put while those edges move, so its depth changes by that edge's shift.", "The level (+2/−2) takes more than one electron at once (negative U), and there the charge +1 lies 0.32 eV higher, 0 lies 0.08 eV higher and −1 lies 0.06 eV higher.", "At a charge of −2, its 5 nearest N (at first 2.41 to 2.77 Å away) move about 0.2 Å outwards. At a charge of +2, one N atom nearby moves 2.7 Å, into the empty site, and then has 2 N at 1.33 Å. At a charge of +3, with one unpaired electron and 67% of the atoms' spin on two N and one Ga, one N atom nearby moves 2.6 Å, into the empty site, and then has 2 N at 1.33 Å. At a charge of +4, one N atom nearby moves 2.6 Å, into the empty site, and then has 2 N at 1.33 Å.", "Where a closed shell's last filled and first empty orbitals lay close in energy and were at least partly localised, our DFT code relaxed it in r²SCAN both without spin and as a triplet. For the charge of 0, where they lay 0.47 eV apart, the triplet was then relaxed in VASP too, and there it lies 0.48 eV lower than the closed shell, and so takes its place. No state with opposed spins and no net moment was sought.", "At a charge of +3 the defect can capture an electron from the conduction-band bottom, which frees 1.03 eV. The atoms then move, by 2.0 amu^½ Å in mass-weighted distance, and give 0.55 eV to phonons, so the emission peaks at 0.47 eV. Of that relaxation, 0.23 eV is the correction for the cell's size, mostly for the ions' polarisation beyond it. The motion and its forces are only those within the cell. By the forces that set off that motion, the phonons' mean energy is 49 meV, and so the Huang–Rhys factor is 11. That makes the band 0.39 eV wide at half its height in the cold, and 0.45 eV at 300 K. The two states' parabolas cross 0.10 eV up, which is the classical barrier to capture without light. Any error in HSE06's gap passes into these energies. Stiff modes rule the phonons' mean energy, so the Huang–Rhys factor is a lower bound. In our tests in GaN, this method's emission peaks were 0.15 to 0.9 eV too low.", "With the Fermi level at the valence-band top, Ga on Ca's site and a distant vacancy of Ga together cost 1.5 eV less, so there this vacancy may turn into such a pair.", "By this method, the last hole at a charge of +4 is bound hardly more deeply, if at all, than one that traps itself in the perfect crystal, which gains 0.24 eV with its self-interaction avoided. So it may belong or pass to the host, and that charge may not be stable. Only the nearest neighbours are listed, so longer bonds may be left out.", "Separate calculations, on this crystal or similar ones, suggest that, at a charge of +4, the vacancy may have a lower structure than this search found. So the values that this is estimated to change most aren't given, and others may be off by some tenths of an eV. The other values and notes are for the structures that were found, which may persist behind a barrier that wasn't calculated.", "The remaining notes are on the crystal's structure and ground state.", "At its size, the gap in r²SCAN is typically 20 to 40% too narrow, by our tests, and can be under half the real one."], "on_the_method": {"known_error": "This sort of defect wasn't checked systematically, but donors' levels deeper than 0.1 eV were 0.4 eV from measured ones on average, and anion vacancies' 0.6 eV; formation energies were 0.5 eV off for Schottky and Frenkel pairs, nearly all in halides, and a like calculation of neutral oxygen vacancies was 0.8 eV off."}}, "run_times": {"this_property": ["Our DFT code, r²SCAN single point (24 atoms, 32 k-points): 11 s on 4 vCPUs (AMD EPYC).", "Our DFT code, HSE06 single point with band energies (24 atoms, 75 k-points, bands at 1 k-point): 2.5 min on 16 vCPUs (AMD EPYC).", "Our DFT code, r²SCAN single point with band energies (24 atoms, 75 k-points, bands at 4 k-points): 15 s on 4 vCPUs (AMD EPYC).", "Our DFT code, r²SCAN DFPT Γ-point phonons, permittivity and Born charges with their ground state (24 atoms, 75 k-points, further k-points of its own for the field's response): 82 s on 16 vCPUs (AMD EPYC).", "pydefect, finite-size charge corrections, 35 runs: 1 to 5 s each on 4 vCPUs, summing to 86 s.", "Our DFT code, r²SCAN relaxation of a supercell's atoms, to compare its spins, 2 runs (71 atoms, 1 k-point): 3.1 min (2 steps) and 27 min (spin-polarised, 12 steps) on 4 vCPUs (Intel Xeon).", "Its runs, timed or not, include those on the perfect crystal, and any on an element, but not those behind its hull of competing phases."]}}